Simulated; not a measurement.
{"formula": "Li2CdSiO4", "space_group": "Pmn2_1", "property": "band gap under pressure", "method": {"name": "r²SCAN, from cells of slightly less and more volume with the shape and atoms relaxed, at 0 K", "program": "dft", "known_error": "In our tests of r²SCAN on nine mostly stiff crystals without moments, the gap's dE/d ln V was on average 1.0 eV from the measured one and its dE/dP 7 meV per GPa, though a soft crystal's error per GPa can be many times that."}, "notes": ["The remaining notes are on the crystal's structure and ground state.", "The gap in r²SCAN is typically 20 to 30% too narrow, by our tests."], "structure": {"cell": {"a": 6.505, "b": 5.323, "c": 5.043}, "sites": [["Li", "4b", 0.2495, 0.1703, 0], ["Cd", "2a", 0, 0.3226, 0.4962], ["Si", "2a", 0, 0.6871, 0.0071], ["O", "2a", 0, 0.3854, 0.9329], ["O", "2a", 0, 0.7112, 0.3305], ["O", "4b", 0.2024, 0.8272, 0.8831]], "relaxed_in": "r²SCAN", "starting_structure": "a calculated one from the Materials Cloud three-dimensional crystals database, as copied in the data set Massive Atomic Diversity"}, "values": {"gap_slope_with_pressure_meV_per_GPa": 24.9, "gap_slope_with_log_volume_eV": -2.08, "least_direct_gap_slope_with_log_volume_eV": -4.71, "hydrostatic_bulk_modulus_GPa": 83.4}, "ground_state": {"method": "r²SCAN", "program": "dft", "energy_above_hull_meV_per_atom": 0, "band_gap_eV": 3.48, "magnetic_order": "none"}, "notes_on_the_results": {"notes": ["With 2% less and more volume (steps of 0.02 in ln V), and the shape and atoms relaxed, the pressure changes by +1.73 and −1.61 GPa, which is a bulk modulus of 83.4 GPa. Each 1% of volume changes a by 0.04%, b by 0.60% and c by 0.36%.", "The r²SCAN gap changes by +42 meV when squeezed and by −41 meV when stretched, so dE/d ln V is −2.08 eV and dE/dP is 24.9 meV per GPa.", "The least direct gap changes by +96 meV when squeezed and by −92 meV when stretched, so its dE/d ln V is −4.71 eV and its dE/dP is 56.5 meV per GPa."]}, "run_times": {"this_property": ["r²SCAN relaxation in a fixed cell, 6 runs (16 atoms, 200 k-points): from 13 s (2 steps) to 26 s (6 steps) on 16 vCPUs (AMD EPYC), summing to 1.9 min.", "r²SCAN single point with band energies, 3 runs (16 atoms): from 17 s (54 k-points, bands at 43 k-points) to 22 s (72 k-points, bands at 58 k-points) on 4 vCPUs (AMD EPYC), summing to 60 s.", "Together these used 34 vCPU-minutes."]}}